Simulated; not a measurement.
{"formula": "MnGa2Br8", "space_group": "C2/m", "property": "effective masses", "method": {"name": "r²SCAN+U+rVV10 without spin–orbit coupling or phonons, as the bare bands' conductivity masses, averaged over each edge's carriers at 300 K", "program": "The DFT code and BoltzTraP2 26.3.1"}, "notes": ["A carrier's mass is the harmonic mean over directions.", "The distance to the next band is the least at one k-point, among the states within 0.1 eV of the edge.", "The moments are held in their order, which a real crystal may have lost at 300 K. Another order, even of nearly the same energy, can halve or double a heavy mass.", "Values are capped at 50 mₑ. A heavier mass is only rough, and the interpolation's noise can make it far too light.", "These masses can depend strongly on the U, and with the same U two codes differed by a quarter in one of our tests. Real carriers in such a crystal may hop as small polarons, which are left out.", "The remaining notes are on the crystal's structure and ground state.", "In our tests on five chlorides and bromides, the gap in r²SCAN with a U was up to 1.5 eV too narrow.", "r²SCAN+U+rVV10 can choose the wrong magnetic order, or give one to a crystal that really has none."], "caution": "Some of these results are doubtful; see the notes after them.", "values": {"electron_mass_mₑ": 0.53, "electron_masses_by_direction_mₑ": {"at 2° from the normal to the bc plane": 0.38, "along b": 0.55, "at 2° from c": 0.8}, "electron_density_of_states_mass_mₑ": 0.52, "effective_density_of_conduction_states_at_300_K_per_cm3": 9.5e+18, "distance_to_the_next_conduction_band_of_its_spin_eV": 0.54, "hole_mass_mₑ": 11, "hole_masses_by_direction_mₑ": {"at 17° from [10−1]": 5.0, "along b": 18, "at 23° from [101]": "over 50"}, "hole_density_of_states_mass_mₑ": 8.9, "effective_density_of_valence_states_at_300_K_per_cm3": 6.6e+20, "distance_to_the_next_valence_band_of_its_spin_eV": 0.06}, "structure": {"cell": {"a": 13.346, "b": 8.036, "c": 6.313, "beta": 92.99}, "sites": [["Mn", "2a", 0, 0, 0], ["Ga", "4i", 0.1782, 0, 0.6227], ["Br", "4i", 0.1747, 0, 0.2501], ["Br", "4i", 0.3428, 0, 0.7417], ["Br", "8j", 0.086, 0.2266, 0.7558]], "relaxed_in": "r²SCAN+U+rVV10 (U = 1.7 eV on Mn)", "starting_structure": "a calculated one, made by putting other elements into a structure from the Materials Project or the Crystallography Open Database and relaxing it with the learned potential PET-OMat"}, "ground_state": {"method": "r²SCAN+U+rVV10", "program": "dft", "energy_above_hull_meV_per_atom": 0, "magnetic_order": "antiferromagnetic"}, "notes_on_the_results": {"notes": ["Holes: 4.99 mₑ at 17° from [10−1], 17.8 along b and 95 at 23° from [101], with a harmonic mean of 11.2. Their density-of-states mass, with all bands and valleys, is 8.86 mₑ. At the edge's own wavevector, the next band of its spin lies 0.17 eV lower. Among the states within 0.1 eV of the edge, that vertical distance falls to about 0.06 eV.", "The magnetic cell is twice as large as the crystal's primitive cell. That folds the bands, so the next band can be the same one, brought from another wavevector."], "on_the_method": {"known_error": "We have no test on magnets or on bands as narrow as its holes', whose masses depend strongly on the functional and the U, and whose real carriers often hop as small polarons."}}, "run_times": {"this_property": ["r²SCAN+U+rVV10 single point with band energies, 6 runs (22 atoms, 72 k-points, spin-polarised): from 37 s (bands at 24 k-points) to 2.5 min (bands at 320 k-points) on 16 vCPUs (Intel Xeon), summing to 9.7 min.", "BoltzTraP2, band interpolation and Boltzmann transport (22 atoms, 20 bands, 473 irreducible k-points): 19 s on 4 vCPUs (AMD EPYC).", "Together these used 2.6 vCPU-hours."]}}